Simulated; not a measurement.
{"material": "amorphous Si₅₁Al₃₉Zr₁₀ oxynitride with 39% N", "family": "silicate glasses and oxynitrides", "design": {"base": "Si", "second": "Al", "second_percent": 39, "third": "Zr", "third_percent": 10, "fourth": null, "fourth_percent": 0, "nitrogen": 39}, "nominal_atomic_percent": {"Al": 15.54, "N": 23.46, "O": 36.7, "Si": 20.32, "Zr": 3.98}, "method": "One cell of this glass, which learned potentials quenched from the melt and DFT then relaxed. One cell's values scatter about the glass's. Springs kept the hot anions from pairing. So fast a quench leaves more disorder than a real glass has, and the composition may really crystallise or unmix. VASP then calculated the cells in r²SCAN+rVV10 at one k-point, without spin. A cell counts as relaxed if no force is over 0.15 eV/Å. A learned potential proposes how the ions follow a strain or a field, and directions in which it slides are pinned. That can leave one cell's modulus a fifth too high. The moduli are Voigt's averages, an upper bound. Neighbours are counted within 1.32 times the cation's usual distance to its three nearest anions, and their means are over the cations. The mean bond length averages each kind of bond's median. The formation energy is from the elements' crystals and molecules, whose runs had their own cutoff and k-meshes, with no correction. The electrons' responses are plain r²SCAN's. The spectrum is of independent electrons on a finer mesh, with the empty bands raised by HSE06's shift. Tauc's line is fitted where α is 30,000 to 200,000 per cm, and no gap is given where it ends well below the cells' lowest transitions. The index is at 633 nm, from ε∞ in a finite field, with that spectrum's dispersion.", "check_against_measurements": {"summary": "Against measurements on dense films and bulk glasses of oxides and oxynitrides, this method's mean error, and its root-mean-square error in a change, were: density 1% low and 5% (45 cases); Young's modulus 18% low and 21% (29 cases); index 1% high and 3% (34 cases); dielectric constant κ 3% low and 37% (76 cases); Tauc gap 13% low and 23% (31 cases, and 1 with no value). Over amorphous materials of all sorts, they were 1% high and 2% for 50 bond lengths, and 1% high and 13% for 53 coordination numbers. No formation energy or thermal conductivity was compared.", "properties": {"density": {"bar": "met", "least_change_taken_as_resolved": "12%"}, "Young's modulus": {"bar": "missed, with an error in a change of 21% (23% among films), against a bar of 11% and 64% for predicting no change", "least_change_taken_as_resolved": "26%"}, "refractive index": {"bar": "missed, with an error in a change of 4.1% among films, against a bar of 3.5% and 19% for predicting no change", "least_change_taken_as_resolved": "7%"}, "dielectric constant κ": {"bar": "missed, with an error in a change of 37% (45% among films), against a bar of 15% and 90% for predicting no change", "least_change_taken_as_resolved": "57%"}, "Tauc gap": {"bar": "missed, with an error in a change of 23%, against a bar of 9% and 39% for predicting no change", "least_change_taken_as_resolved": "26%"}, "mean bond length": {"bar": "missed, with an error in a change of 2.7% among films, against a bar of 2% and 22% for predicting no change", "least_change_taken_as_resolved": "4%"}, "mean coordination number": {"bar": "missed, with an error in a change of 13% (15% among films), against a bar of 10% and 69% for predicting no change", "least_change_taken_as_resolved": "17%"}}}, "atoms_in_the_cell": {"Al": 16, "N": 24, "O": 38, "Si": 21, "Zr": 4}, "density_g_per_cm3": 3.294, "youngs_modulus_gpa": 171.741, "mean_coordination": 4.341, "mean_bond_length_angstrom": 1.804, "formation_energy_ev_per_atom": -2.338, "bulk_modulus_gpa": 121.78, "shear_modulus_gpa": 67.884, "failures": [], "structure_from_the_learned_potential": {"cubic_cell_side_angstrom": 10.575, "positions_angstrom": {"Al": [[4.365, 2.997, 8.162], [4.941, 7.287, 8.449], [8.341, 6.511, 4.46], [2.63, 6.679, 3.745], [2.068, 1.309, 9.545], [3.126, 4.221, 2.172], [8.067, 10.394, 8.435], [8.725, 4.031, 2.114], [3.002, 5.382, 6.628], [3.951, 7.172, 1.027], [2.661, 1.963, 6.832], [10.386, 10.525, 0.402], [7.535, 0.659, 0.598], [9.682, 1.901, 8.861], [3.875, 10.256, 7.75], [9.958, 0.427, 5.906]], "N": [[5.393, 7.478, 10.405], [4.339, 9.172, 1.464], [9.198, 8.338, 2.599], [3.401, 0.985, 0.243], [2.083, 0.275, 8.013], [7.777, 8.265, 4.89], [3.084, 8.977, 6.547], [1.683, 8.209, 3.45], [4.433, 9.113, 4.361], [3.758, 5.967, 2.456], [0.71, 5.759, 9.516], [0.099, 6.611, 1.62], [1.037, 8.109, 8.38], [4.417, 1.3, 7.212], [9.124, 0.078, 4.274], [8.583, 2.728, 3.469], [3.95, 6.486, 5.115], [8.263, 6.9, 0.081], [5.615, 8.079, 6.873], [3.391, 6.349, 8.168], [9.079, 0.585, 1.542], [5.96, 4.619, 3.86], [2.832, 0.492, 2.944], [1.08, 5.346, 6.689]], "O": [[7.74, 3.939, 9.353], [5.836, 7.32, 3.024], [0.639, 9.708, 6.009], [10.209, 3.434, 8.216], [9.513, 0.586, 7.608], [3.445, 3.687, 6.648], [8.149, 1.29, 9.595], [6.806, 9.715, 2.851], [10.32, 2.137, 5.583], [9.926, 4.216, 0.906], [1.521, 5.402, 4.065], [0.362, 1.377, 10.008], [8.346, 5.77, 2.709], [1.422, 9.913, 0.863], [9.447, 9.516, 9.786], [1.961, 4.458, 0.95], [6.004, 1.777, 4.998], [8.034, 3.189, 6.184], [6.469, 6.166, 8.587], [4.518, 3.144, 1.781], [5.975, 3.218, 7.404], [6.912, 0.49, 7.242], [7.355, 3.234, 1.294], [0.476, 1.719, 3.049], [10.174, 6.92, 4.55], [7.499, 6.215, 6.079], [2.682, 2.719, 8.706], [9.288, 5.834, 7.879], [5.97, 1.196, 1.372], [6.696, 9.911, 10.255], [2.582, 7.28, 0.016], [5.33, 2.821, 9.948], [2.152, 1.324, 5.22], [9.611, 4.673, 4.927], [8.162, 8.537, 7.702], [2.645, 3.242, 3.504], [4.395, 9.29, 9.109], [6.06, 5.15, 0.387]], "Si": [[2.877, 10.389, 1.412], [8.96, 6.932, 1.599], [0.118, 4.961, 8.083], [7.238, 7.891, 6.431], [2.055, 6.882, 9.117], [9.478, 1.225, 3.032], [5.28, 9.175, 10.478], [4.356, 8.101, 5.751], [1.556, 9.356, 7.354], [4.689, 1.941, 0.693], [8.229, 9.337, 3.679], [6.709, 6.442, 10.216], [5.378, 8.928, 2.99], [0.596, 5.226, 0.645], [0.399, 5.549, 5.174], [2.003, 1.815, 3.623], [6.669, 3.734, 10.491], [9.161, 3.092, 5.065], [5.987, 1.648, 6.62], [5.049, 5.982, 3.664], [0.174, 7.65, 3.025]], "Zr": [[9.636, 7.675, 9.024], [2.427, 9.79, 4.553], [6.189, 2.785, 3.308], [7.563, 4.619, 7.47]]}}, "structure_relaxed_by_dft": {"cubic_cell_side_angstrom": 10.551, "positions_angstrom": {"Al": [[4.356, 2.997, 8.146], [4.931, 7.272, 8.436], [8.332, 6.459, 4.462], [2.626, 6.659, 3.741], [2.05, 1.321, 9.52], [3.115, 4.21, 2.167], [8.067, 10.368, 8.421], [8.697, 4.024, 2.104], [3.005, 5.364, 6.612], [3.936, 7.153, 1.032], [2.656, 1.954, 6.832], [10.351, 10.51, 0.397], [7.51, 0.657, 0.599], [9.647, 1.915, 8.844], [3.861, 10.231, 7.738], [9.946, 0.449, 5.89]], "N": [[5.383, 7.451, 10.398], [4.322, 9.147, 1.468], [9.19, 8.334, 2.584], [3.384, 0.968, 0.236], [2.071, 0.29, 7.987], [7.772, 8.226, 4.874], [3.074, 8.955, 6.539], [1.693, 8.194, 3.447], [4.423, 9.091, 4.36], [3.76, 5.948, 2.454], [0.705, 5.749, 9.489], [0.103, 6.608, 1.596], [1.03, 8.094, 8.368], [4.418, 1.295, 7.212], [9.102, 0.091, 4.27], [8.571, 2.735, 3.461], [3.94, 6.455, 5.11], [8.251, 6.879, 0.07], [5.605, 8.061, 6.862], [3.383, 6.329, 8.156], [9.052, 0.591, 1.538], [5.976, 4.604, 3.856], [2.833, 0.492, 2.943], [1.084, 5.343, 6.662]], "O": [[7.739, 3.946, 9.333], [5.826, 7.3, 3.022], [0.636, 9.69, 5.988], [10.177, 3.438, 8.185], [9.504, 0.604, 7.591], [3.441, 3.67, 6.619], [8.12, 1.298, 9.577], [6.793, 9.689, 2.847], [10.318, 2.159, 5.559], [9.895, 4.206, 0.896], [1.491, 5.392, 4.019], [0.352, 1.386, 9.986], [8.33, 5.756, 2.7], [1.398, 9.884, 0.869], [9.41, 9.511, 9.749], [1.957, 4.446, 0.941], [5.987, 1.756, 4.983], [8.01, 3.146, 6.177], [6.451, 6.146, 8.566], [4.495, 3.137, 1.773], [5.966, 3.215, 7.392], [6.917, 0.479, 7.223], [7.34, 3.201, 1.289], [0.483, 1.716, 3.032], [10.157, 6.925, 4.539], [7.465, 6.191, 6.07], [2.677, 2.728, 8.692], [9.272, 5.84, 7.834], [5.942, 1.178, 1.369], [6.684, 9.878, 10.239], [2.568, 7.273, 0.027], [5.318, 2.804, 9.922], [2.158, 1.324, 5.218], [9.551, 4.7, 4.935], [8.148, 8.514, 7.687], [2.648, 3.241, 3.509], [4.394, 9.249, 9.079], [6.047, 5.12, 0.392]], "Si": [[2.86, 10.358, 1.411], [8.94, 6.926, 1.593], [0.12, 4.961, 8.052], [7.222, 7.874, 6.411], [2.053, 6.872, 9.1], [9.457, 1.227, 3.021], [5.266, 9.148, 10.46], [4.347, 8.076, 5.745], [1.543, 9.343, 7.343], [4.666, 1.929, 0.69], [8.218, 9.314, 3.677], [6.694, 6.412, 10.196], [5.365, 8.906, 2.989], [0.59, 5.216, 0.633], [0.394, 5.55, 5.156], [2.001, 1.815, 3.622], [6.661, 3.707, 10.462], [9.136, 3.096, 5.054], [5.982, 1.638, 6.611], [5.05, 5.959, 3.661], [0.184, 7.638, 3.006]], "Zr": [[9.612, 7.653, 9.003], [2.427, 9.773, 4.553], [6.175, 2.767, 3.296], [7.549, 4.607, 7.445]]}}, "run_times": ["melt and quench on the learned potential PET-MAD-S 1.6 (with VASP's single points, to correct its pressure), 6 runs (98 to 103 atoms): 4,060 to 6,754 s each on 4 vCPUs (AMD EPYC, Intel Xeon).", "r²SCAN+rVV10 relaxation in VASP, 6 runs (98 to 103 atoms): 163 to 332 s each on 16 vCPUs (AMD EPYC, Intel Xeon).", "r²SCAN response to a field in VASP, 4 runs (98 to 103 atoms): 1,233 to 1,425 s each on 16 vCPUs (AMD EPYC).", "r²SCAN+rVV10 force constants in VASP, 4 runs (98 to 103 atoms): 550 to 678 s each on 16 vCPUs (AMD EPYC).", "r²SCAN+rVV10 elastic constants in VASP, 6 runs (98 to 103 atoms): 536 to 853 s each on 16 vCPUs (AMD EPYC, Intel Xeon).", "HSE06 levels in VASP, 4 runs (98 to 103 atoms): 96 to 157 s each on 16 vCPUs (AMD EPYC, Intel Xeon).", "r²SCAN optical spectrum in VASP, 4 runs (98 to 103 atoms): 351 to 650 s each on 16 vCPUs (AMD EPYC, Intel Xeon)."]}